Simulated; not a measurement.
{"material": "amorphous SiO₂/largely crystalline HfO₂ with an oxide layer of Li, at 10.9×10¹⁴ cations/cm²", "family": "thinner and thicker dipole layers between amorphous silica and largely crystalline hafnia", "design": {"dopant": "Li", "codopant": null, "share": 50, "cations": 12}, "added_cations_1e14_per_cm2": {"Li": 10.88}, "method": "Learned potentials made this structure. NEP89 quenched the two films, and PET-MAD relaxed them, and then, with every mass set to 25 u, melted the middle of the stack at 5000 K, held it at 3200 K for 4.5 ps, cooled it to 1400 K in 9 ps and then to 100 K, and relaxed it. r²SCAN at 500 eV (PAW, Γ point, dipole correction) then relaxed it for up to 12 steps, towards 0.12 eV/Å. Atoms tagged 0 stayed where the potentials put them, and those tagged 2 moved as one body. The undoped stacks' and crystalline oxides' values were calculated beforehand in the DFT code, with the same PAW files. A threshold shift is the vacuum step of a blank, which is the same stack with a layer of HfO₂, less this stack's. The blank's layer has as many cations as this one. What HSE06 adds to the blank is taken from a blank with eight. No cell was tested for whether bonds still join the silica to the hafnia.", "check_against_measurements": "At this dose the method failed its check. With La, Al and Y, mean shifts from the blank were 0.37 V off, where predicting no shift gives 0.29, though the three came out in the measured order. From the stack with no layer, which wasn't the check's zero, they were 0.20 V off. The measured values were interpolated or scaled from other doses, and the other elements and quantities are unchecked at this one. No measured shift was compared for Li.", "limits": "There is no silicon channel, gate metal or fixed charge, and the layer was put at the interface by hand. The potentials have no explicit long-range electrostatics. PET-MAD's energies favour large dipoles more than r²SCAN's do, so it probably exaggerates differences between layers. The slab's free faces can set its gap. The melt's height is fixed by an assumed volume for each oxide, which the added thickness mostly repeats.", "note": "This is one small glass. Its step scatters from glass to glass by 0.6 to 1.2 V, depending on the layer, so only the mean of many is a prediction. A state's shares are as the DFT code divides it among the atoms, and another division would give other shares.", "zero_of_the_shifts": "The blank only adds HfO₂ to HfO₂, which should shift nothing, yet its vacuum step lies 0.41 ± 0.05 V from that of the stack with no layer, for an unknown cause. So the zero of these shifts is unsure by about that much, and those from the blank were mostly more negative than the measured ones.", "threshold_shift_of_all_cells_V": {"mean": -1.073, "standard_error": 0.085, "cells": 125, "mean_from_the_stack_with_no_layer": -0.671}, "r2SCAN": {"vacuum_step_hafnia_less_silica_eV": -0.198, "slab_gap_eV": 4.403, "highest_filled_state_shares": {"O": 0.96, "Si": 0.0, "Hf": 0.04, "Li": 0.0}, "lowest_empty_state_shares": {"O": 0.4, "Si": 0.0, "Hf": 0.6, "Li": 0.01}, "threshold_shift_V": -1.725, "largest_force_left_eV_per_angstrom": 0.052, "dopants": {"Li": {"effective_coordination_number": 3.0, "oxygen_bond_angstrom": 1.965, "share_of_its_oxygens_on_Si": 0.54, "share_of_its_oxygens_on_Hf": 0.71}}, "Si_O_Si_bridges": 40, "oxygens_on_one_Si": 16, "O_O_bonds": 0}, "structure_from_the_learned_potentials": {"cell_angstrom": [10.5, 10.5, 28.0], "elements": "O O O O O O Si O Si Si Si O O O O O Si Si Si O O O O O O Si Si Si O O O Si O O O O Si O O O O Si O O O O Si Si O O Si Si O O Si O O O O O Si Si Si Si O O O Si O O O Si O O Hf O O Hf Hf Hf O O O Hf O O O O Hf O O O Hf O O Hf O O O O Hf O Hf O O Hf O O O O O O Hf Hf Hf O Hf Hf O O O Hf Hf O Hf O O O Hf O Hf O O O O O O O O Hf Hf O O Hf O Li Li O O O Li Li O Li Li Li Li Li Li Li O Li", "tags": "010001100100101110101101100111011110100001101111011100001100000110101010222211121121122122122121222111221222211122111111122211121211212121222211111111111111111111", "positions_angstrom": [[2.609, 7.785, 8.238], [5.557, 6.14, 11.357], [5.663, 5.964, 8.455], [4.306, 8.141, 6.29], [8.296, 1.01, 6.126], [6.796, 8.402, 11.881], [8.787, 0.265, 15.726], [8.242, 5.737, 7.45], [5.286, 4.387, 8.389], [8.777, 5.504, 15.012], [10.488, 8.053, 6.404], [6.395, 3.799, 7.379], [1.722, 0.598, 9.437], [2.153, 3.563, 5.67], [5.161, 3.912, 9.916], [1.248, 7.692, 10.544], [9.248, 3.03, 10.943], [8.825, 5.439, 5.964], [1.283, 7.258, 9.009], [3.838, 4.085, 7.727], [4.132, 1.486, 9.286], [2.116, 3.169, 9.87], [0.274, 1.742, 5.96], [5.689, 3.568, 12.426], [4.447, 9.681, 12.275], [6.728, 1.001, 6.457], [0.624, 3.317, 6.204], [3.058, 10.499, 12.588], [7.605, 7.016, 9.754], [8.065, 5.926, 12.072], [6.477, 1.127, 8.085], [5.355, 0.472, 9.102], [7.683, 4.325, 14.767], [6.111, 0.166, 10.481], [3.496, 4.649, 12.027], [6.797, 8.0, 7.474], [0.967, 4.165, 9.283], [1.538, 8.068, 5.886], [9.853, 0.628, 8.154], [2.889, 5.972, 6.215], [6.051, 10.086, 6.033], [0.523, 8.791, 11.515], [10.191, 9.685, 10.411], [4.785, 4.361, 5.31], [3.063, 1.413, 11.672], [1.47, 5.664, 9.067], [2.735, 1.702, 10.079], [0.11, 0.499, 9.613], [9.567, 6.902, 5.666], [10.156, 1.731, 10.5], [6.056, 9.869, 11.946], [7.057, 6.843, 11.295], [9.976, 4.324, 5.634], [4.895, 9.647, 8.354], [7.15, 6.618, 8.267], [6.222, 2.207, 5.473], [10.095, 8.158, 12.599], [9.127, 3.039, 12.539], [7.487, 4.775, 5.201], [0.604, 3.731, 7.758], [3.409, 4.463, 6.193], [5.507, 8.925, 7.036], [6.265, 3.812, 5.759], [4.981, 4.613, 11.387], [1.764, 9.661, 12.145], [0.049, 7.833, 8.056], [6.758, 0.413, 12.916], [2.859, 7.511, 6.654], [8.096, 6.894, 14.519], [9.984, 9.557, 6.055], [7.699, 1.423, 15.364], [9.77, 0.587, 6.547], [8.932, 3.689, 20.785], [1.939, 8.94, 20.792], [7.182, 10.354, 21.271], [3.682, 1.294, 22.799], [0.194, 5.19, 19.124], [3.848, 3.37, 13.712], [2.063, 1.049, 18.551], [5.434, 2.441, 22.373], [10.223, 5.166, 14.44], [2.077, 5.611, 16.897], [3.687, 8.985, 22.75], [1.494, 1.262, 15.384], [5.18, 2.496, 14.932], [1.935, 6.218, 20.983], [7.185, 6.544, 22.795], [0.368, 7.89, 18.348], [7.184, 5.103, 21.269], [1.934, 3.69, 20.788], [1.903, 2.969, 14.338], [5.437, 3.687, 20.786], [3.683, 10.353, 21.274], [6.988, 4.963, 19.156], [8.934, 8.938, 20.789], [7.448, 7.723, 16.268], [0.185, 6.544, 22.797], [5.432, 0.966, 20.985], [7.184, 1.295, 22.795], [3.369, 7.753, 15.242], [1.744, 6.493, 18.628], [3.684, 5.212, 19.15], [8.933, 2.441, 22.37], [3.685, 3.736, 22.744], [3.447, 7.597, 18.044], [1.936, 7.689, 22.375], [1.934, 0.968, 20.984], [0.183, 1.296, 22.797], [3.686, 6.542, 22.795], [3.882, 2.217, 18.685], [8.096, 9.37, 15.249], [7.979, 7.916, 18.129], [0.184, 10.355, 21.273], [3.684, 5.103, 21.269], [9.385, 9.158, 18.691], [9.108, 0.112, 17.286], [5.098, 3.855, 18.714], [3.964, 6.071, 16.314], [8.696, 5.926, 16.634], [8.59, 3.323, 17.347], [3.823, 5.095, 14.593], [5.435, 7.69, 22.371], [1.934, 2.441, 22.373], [0.183, 8.986, 22.748], [5.447, 0.622, 18.527], [6.348, 2.313, 17.938], [0.357, 0.107, 19.204], [8.934, 0.965, 20.982], [3.719, 9.022, 16.682], [5.432, 8.938, 20.786], [6.758, 3.116, 16.05], [7.209, 10.456, 19.195], [5.435, 6.215, 20.98], [1.372, 2.23, 17.102], [7.182, 8.987, 22.745], [3.659, 10.246, 19.079], [7.184, 3.738, 22.747], [10.145, 0.68, 14.893], [0.181, 3.737, 22.744], [0.184, 5.105, 21.27], [8.935, 7.69, 22.374], [8.935, 6.217, 20.983], [7.828, 2.877, 10.249], [8.822, 4.89, 18.377], [5.305, 10.253, 16.749], [3.474, 6.394, 13.256], [7.552, 4.276, 12.829], [10.21, 4.229, 10.309], [2.23, 10.382, 16.796], [2.985, 0.464, 14.125], [1.21, 4.57, 15.596], [6.538, 2.121, 11.433], [5.557, 7.416, 16.531], [8.076, 1.928, 8.777], [8.305, 1.534, 13.43], [0.129, 3.598, 13.502], [5.078, 7.513, 19.336], [9.759, 6.34, 12.668], [8.488, 8.446, 13.472], [8.354, 1.623, 18.381], [5.37, 4.574, 16.841], [5.958, 0.663, 14.718]]}, "structure_after_r2SCAN": {"cell_angstrom": [10.5, 10.5, 28.0], "elements": "O O O O O O Si O Si Si Si O O O O O Si Si Si O O O O O O Si Si Si O O O Si O O O O Si O O O O Si O O O O Si Si O O Si Si O O Si O O O O O Si Si Si Si O O O Si O O O Si O O Hf O O Hf Hf Hf O O O Hf O O O O Hf O O O Hf O O Hf O O O O Hf O Hf O O Hf O O O O O O Hf Hf Hf O Hf Hf O O O Hf Hf O Hf O O O Hf O Hf O O O O O O O O Hf Hf O O Hf O Li Li O O O Li Li O Li Li Li Li Li Li Li O Li", "tags": "010001100100101110101101100111011110100001101111011100001100000110101010222211121121122122122121222111221222211122111111122211121211212121222211111111111111111111", "positions_angstrom": [[2.609, 7.785, 8.238], [5.619, 6.245, 11.283], [5.663, 5.964, 8.455], [4.306, 8.141, 6.29], [8.296, 1.01, 6.126], [6.862, 8.52, 11.849], [8.832, 0.559, 15.68], [8.242, 5.737, 7.45], [5.286, 4.387, 8.389], [8.93, 5.705, 15.191], [10.488, 8.053, 6.404], [6.395, 3.799, 7.379], [1.719, 0.667, 9.427], [2.153, 3.563, 5.67], [5.215, 3.924, 9.92], [1.23, 7.684, 10.54], [9.272, 3.127, 10.952], [8.825, 5.439, 5.964], [1.283, 7.26, 9.005], [3.838, 4.085, 7.727], [4.129, 1.504, 9.252], [2.139, 3.206, 9.878], [0.274, 1.742, 5.96], [5.787, 3.758, 12.448], [4.549, 9.774, 12.351], [6.728, 1.001, 6.457], [0.624, 3.317, 6.204], [3.13, 10.549, 12.606], [7.645, 7.055, 9.728], [8.118, 6.089, 12.111], [6.477, 1.127, 8.085], [5.347, 0.484, 9.094], [7.749, 4.639, 14.83], [6.12, 0.233, 10.468], [3.55, 4.709, 11.93], [6.797, 8.0, 7.474], [0.993, 4.187, 9.269], [1.538, 8.068, 5.886], [9.853, 0.628, 8.154], [2.889, 5.972, 6.215], [6.051, 10.086, 6.033], [0.607, 8.844, 11.505], [10.251, 9.731, 10.421], [4.785, 4.361, 5.31], [3.102, 1.432, 11.666], [1.508, 5.675, 9.028], [2.754, 1.739, 10.085], [0.114, 0.554, 9.615], [9.567, 6.902, 5.666], [10.105, 1.773, 10.492], [6.135, 9.982, 11.952], [7.112, 6.955, 11.282], [9.976, 4.324, 5.634], [4.895, 9.647, 8.354], [7.15, 6.618, 8.267], [6.222, 2.207, 5.473], [10.211, 8.318, 12.665], [9.22, 3.206, 12.55], [7.487, 4.775, 5.201], [0.604, 3.731, 7.758], [3.409, 4.463, 6.193], [5.507, 8.925, 7.036], [6.265, 3.812, 5.759], [5.054, 4.719, 11.35], [1.917, 9.649, 12.066], [0.049, 7.833, 8.056], [6.85, 0.563, 12.879], [2.859, 7.511, 6.654], [8.458, 7.136, 14.577], [9.984, 9.557, 6.055], [7.734, 1.713, 15.343], [9.77, 0.587, 6.547], [8.994, 4.245, 20.744], [2.001, 9.496, 20.751], [7.244, 10.91, 21.23], [3.744, 1.85, 22.758], [0.28, 5.652, 19.087], [3.917, 3.709, 13.707], [2.12, 1.489, 18.482], [5.496, 2.997, 22.332], [10.358, 5.212, 14.71], [2.186, 5.93, 16.878], [3.75, 9.541, 22.709], [1.516, 1.489, 15.312], [5.222, 2.773, 14.931], [1.997, 6.774, 20.942], [7.247, 7.1, 22.754], [0.476, 8.318, 18.295], [7.246, 5.659, 21.228], [1.997, 4.246, 20.747], [2.034, 3.096, 14.224], [5.499, 4.243, 20.745], [3.746, 10.909, 21.233], [7.053, 5.401, 19.118], [8.996, 9.494, 20.748], [7.568, 7.985, 16.247], [0.248, 7.1, 22.756], [5.495, 1.522, 20.944], [7.246, 1.851, 22.754], [3.415, 8.049, 15.026], [1.851, 6.897, 18.551], [3.787, 5.776, 19.1], [8.995, 2.997, 22.329], [3.748, 4.292, 22.703], [3.472, 8.094, 17.801], [1.998, 8.245, 22.334], [1.997, 1.524, 20.943], [0.246, 1.852, 22.756], [3.748, 7.098, 22.754], [3.885, 2.715, 18.612], [8.162, 9.646, 15.23], [8.022, 8.424, 18.065], [0.246, 10.911, 21.232], [3.747, 5.659, 21.228], [9.508, 9.548, 18.66], [9.237, 0.451, 17.216], [5.142, 4.32, 18.677], [4.04, 6.45, 16.238], [8.711, 6.175, 16.778], [8.699, 3.548, 17.39], [3.889, 5.449, 14.524], [5.497, 8.246, 22.33], [1.996, 2.997, 22.332], [0.246, 9.542, 22.707], [5.471, 1.054, 18.465], [6.352, 2.766, 17.93], [0.391, 0.621, 19.16], [8.996, 1.521, 20.941], [3.772, 9.435, 16.369], [5.495, 9.494, 20.745], [6.777, 3.412, 16.033], [7.243, 10.974, 19.149], [5.497, 6.771, 20.939], [1.419, 2.614, 16.942], [7.244, 9.543, 22.704], [3.699, 10.761, 19.094], [7.246, 4.294, 22.706], [10.158, 0.955, 14.78], [0.243, 4.293, 22.703], [0.246, 5.661, 21.229], [8.997, 8.246, 22.333], [8.997, 6.773, 20.942], [7.836, 2.971, 10.291], [8.906, 5.059, 18.49], [5.315, 10.695, 16.679], [3.428, 6.971, 13.455], [7.642, 4.471, 12.898], [10.23, 4.28, 10.267], [2.278, 10.744, 16.787], [2.991, 0.436, 14.172], [1.245, 4.527, 15.985], [6.554, 2.258, 11.481], [5.636, 7.826, 16.328], [8.055, 1.888, 8.901], [8.428, 1.698, 13.399], [0.224, 3.822, 13.54], [5.101, 8.063, 19.285], [9.695, 6.595, 12.914], [8.661, 8.722, 13.548], [8.46, 1.88, 18.345], [5.426, 4.974, 16.783], [6.044, 0.95, 14.707]]}, "run_times": ["melt and quench of 2 cells with the learned potential PET-MAD, 64 runs (162 atoms): 2,382 to 5,534 s each on 4 vCPUs (AMD EPYC, Intel Xeon).", "r²SCAN relaxation, 125 runs (162 atoms): 84 to 815 s each on 16 vCPUs (AMD EPYC, Intel Xeon).", "HSE06 single point, 4 runs (162 atoms): 413 to 590 s each on 16 vCPUs (AMD EPYC)."]}